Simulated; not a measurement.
{"formula": "Ca2ZrSnN4", "space_group": "P2/m", "property": "large polarons", "method": {"name": "r²SCAN, by Fröhlich's model and Feynman's solution of it, from the band masses, the Born charges and the vibrations at Γ", "program": "dft", "known_error": "In our tests on six simple semiconductors and halides, the electrons' coupling lay within 20% of the value that follows from measurements in five (listed by Devreese, arXiv:cond-mat/0004497) and was half of it in CuCl (whose measured phonon we took from memory), and holes, edges of d or f bands and compounds of Pb, Bi or Po weren't tested."}, "notes": ["Spin–orbit coupling is left out. Where an edge is made of the levels of Sn, other than s levels, it can change that carrier's mass severalfold, and the other values change with the mass.", "Masses are in electron masses, at the polar phonons' energy from each band edge, and α is the Fröhlich coupling. The model leaves out short-range forces, which can trap a carrier whatever its α.", "Here k is in the reciprocal vectors of the cell that is given.", "The remaining notes are on the crystal's structure and ground state.", "The gap in r²SCAN is typically 20 to 30% too narrow, by our tests."], "caution": "Some of these results are doubtful; see the notes after them.", "structure": {"cell": {"a": 5.753, "b": 3.295, "c": 5.936, "beta": 109.8}, "sites": [["Ca", "1a", 0, 0, 0], ["Ca", "1e", 0.5, 0.5, 0], ["Zr", "1f", 0, 0.5, 0.5], ["Sn", "1g", 0.5, 0, 0.5], ["N", "2m", 0.2312, 0, 0.7209], ["N", "2n", 0.2628, 0.5, 0.2844]], "relaxed_in": "r²SCAN", "starting_structure": "a calculated one from the Alexandria database"}, "values": {"electron_frohlich_coupling": 1.16, "electron_polaron_binding_meV": 76, "electron_polaron_mass_m_e": 0.57, "hole_frohlich_coupling": 1.36, "hole_polaron_binding_meV": 90, "hole_polaron_mass_m_e": 0.82, "mean_longitudinal_polar_phonon_meV": 65}, "ground_state": {"method": "r²SCAN", "program": "dft", "energy_above_hull_meV_per_atom": 51, "magnetic_order": "none"}, "notes_on_the_results": {"notes": ["ε∞ is 7.59 and ε₀ is 58.5, and 1/ε∞ − 1/ε₀, as a mean over directions, is 0.114. The longitudinal polar modes that screen most lie between 47 and 76 meV.", "Electrons, at the zone-boundary point k = (0.5, 0.5, −0.5): the conductivity mass is 0.45, and α uses ⟨√m⟩² = 0.47. Summed over the polar modes, α is 1.16, and with a mean phonon of 65 meV the length √(ħ/2mω) is 11.2 Å. The polaron is bound by 76.4 meV, and its mass is 0.57. With the band's anisotropy, the coupling adds to the polaron's mass, to first order, as α = 1.29 would in a round band. By direction and band, the masses run from about 0.24 to 0.82 or more, so one mass stands for them only roughly. Another valley at Γ, 0.11 eV further from the gap, is left out.", "Holes, at Γ: the conductivity mass is 0.60, and α uses ⟨√m⟩² = 0.65. Summed over the polar modes, α is 1.36, and with a mean phonon of 65 meV the length √(ħ/2mω) is 9.5 Å. The polaron is bound by 90.2 meV, and its mass is 0.82. With the band's anisotropy, the coupling adds to the polaron's mass, to first order, as α = 1.75 would in a round band. By direction and band, the masses run from about 0.22 to 2.5 or more, so one mass stands for them only roughly.", "Each band within 0.12 eV of an edge is calculated out to 0.4 Å⁻¹ from it, and interpolated smoothly between the calculated directions. The conductivity mass is from the carriers' mean squared speed in those bands, by Boltzmann's weights. Their kT is set to two fifths of the phonons' energy, so that a parabolic band's current would be carried at that energy.", "For the coupling and the range of masses, a band is taken as a parabola in each direction, which understates α and the polaron's mass where it flattens further out. Where it doesn't reach the phonons' energy, the parabola is fitted where it comes nearest to that, and is rough. In the coupling, a split-off band counts by its Boltzmann factor at 300 K, or is left out if it's over 0.04 eV away and flat in some direction. A polaron's mass is the conductivity mass times the factor that Feynman's whole solution gives for the ellipsoid that best fits its band.", "With so narrow a calculated gap, ε∞ and a light band's mass can be far off, and the polarons' values with them."]}, "run_times": {"this_property": ["r²SCAN DFPT Γ-point phonons, permittivity and Born charges with their ground state (8 atoms, 140 k-points, 350-point k-mesh for the density and further k-points of its own for the field's response): 88 s on 16 vCPUs (Intel Xeon).", "r²SCAN single point with band energies, 5 runs (8 atoms, 96 k-points): from 7 s (bands at 15 k-points) to 9 s (bands at 105 k-points) on 4 vCPUs (Intel Xeon), summing to 38 s.", "Together these used 26 vCPU-minutes."]}}